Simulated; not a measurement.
{"series": "A molecule breaks one of a surface atom's bonds (the etchant: HF; the proton's relay: none; the surface: Si(100)-(2×1), with one F on each dimer atom; the site: 1; the atom's end groups: F; the atom's bonds to the solid: 3; the kind of bond: one to the solid)", "what_changes": "the bond", "about": "These values are gathered from the members' own records, and the series may have further members that aren't given here. A pair of members is compared in the methods that have both. The methods disagree on it if two put it in opposite orders, each by more than any stated margin, and it's otherwise too close to tell if one is within that margin. Signs are counted likewise. A percentage is null where the mean size is within the margin. Agreement between methods doesn't show that they're right.", "quantities": [{"quantity": "the barrier from the lowest earlier minimum on the surface to the saddle, in eV", "methods_and_checks": ["Plane-wave PAW DFT on slabs in the DFT code, with no zero-point terms. A learned potential proposed the structures, r²SCAN+rVV10 converged them, and any other method is a single point on those. Where 17 saddles from the same search were set against experiments, mostly for small molecules on silicon and metals, r²SCAN+rVV10's energy from the gas was off by 0.38 eV on average (70% of their mean size), and too low in 16. Against seven measured activation energies of eliminations from silanes, halodisilanes and germanes in the gas, r²SCAN+rVV10 with zero-point terms was off by 0.18 eV on average (8%), and missed our mark on the changes between like reactions (0.28 eV off, or about 100% of their mean size). On those molecules ωB97M-V (7%) and CCSD(T) (5%) met our marks. The highest step of one atom's removal didn't predict the measured activation energies of eight whole etches of Si and SiO₂, and missed our mark. Three of those, all by halogens or their atoms, had a stage for which no path to a stable product was found, and the other five were off by 0.8 eV on average (about 80%). RPBE has no dispersion term, so can put a state that dispersion binds, as it does a large adsorbed molecule, far too high. The methods' agreement is therefore also counted without it. A value “on a cluster” is a hybrid's on the slab, corrected to the named method on a cluster that is cut from it, and so isn't independent of that hybrid's."], "members": [{"member": "to *Si (a back bond)", "r²SCAN+rVV10": 1.54, "CCSD(T) on a cluster": 1.85, "HSE06-D3(BJ)": 1.66, "rev-vdW-DF2": 1.48, "RPBE": 1.54, "ωB97M-V": 1.73}, {"member": "to *SiF (a dimer bond)", "r²SCAN+rVV10": 1.55, "CCSD(T) on a cluster": 1.82, "HSE06-D3(BJ)": 1.59, "rev-vdW-DF2": 1.45, "RPBE": 1.5, "ωB97M-V": 1.67}], "agreement": {"margin": 0.03, "all methods but CCSD(T) on a cluster and RPBE": {"on_each_member's_sign": {"agree": 2, "disagree": 0}, "on_each_pair's_order": {"agree": 0, "disagree": 0, "too_close_to_tell": 1}}, "all methods": {"on_each_member's_sign": {"agree": 2, "disagree": 0}, "on_each_pair's_order": {"agree": 0, "disagree": 0, "too_close_to_tell": 1}}, "HSE06-D3(BJ) against r²SCAN+rVV10": {"on_each_member's_sign": {"agree": 2, "disagree": 0}, "on_each_pair's_order": {"agree": 0, "disagree": 0, "too_close_to_tell": 1}, "mean_difference": 0.08, "mean_absolute_difference_as_percent_of_the_mean_size": 5.2, "mean_absolute_difference_in_changes_between_members_as_percent_of_their_mean_size": null}, "rev-vdW-DF2 against r²SCAN+rVV10": {"on_each_member's_sign": {"agree": 2, "disagree": 0}, "on_each_pair's_order": {"agree": 0, "disagree": 0, "too_close_to_tell": 1}, "mean_difference": -0.08, "mean_absolute_difference_as_percent_of_the_mean_size": 5.2, "mean_absolute_difference_in_changes_between_members_as_percent_of_their_mean_size": null}, "ωB97M-V against r²SCAN+rVV10": {"on_each_member's_sign": {"agree": 2, "disagree": 0}, "on_each_pair's_order": {"agree": 0, "disagree": 0, "too_close_to_tell": 1}, "mean_difference": 0.155, "mean_absolute_difference_as_percent_of_the_mean_size": 10.0, "mean_absolute_difference_in_changes_between_members_as_percent_of_their_mean_size": null}, "CCSD(T) on a cluster against r²SCAN+rVV10": {"on_each_member's_sign": {"agree": 2, "disagree": 0}, "on_each_pair's_order": {"agree": 0, "disagree": 0, "too_close_to_tell": 1}, "mean_difference": 0.29, "mean_absolute_difference_as_percent_of_the_mean_size": 18.8, "mean_absolute_difference_in_changes_between_members_as_percent_of_their_mean_size": null}, "RPBE against r²SCAN+rVV10": {"on_each_member's_sign": {"agree": 2, "disagree": 0}, "on_each_pair's_order": {"agree": 0, "disagree": 0, "too_close_to_tell": 1}, "mean_difference": -0.025, "mean_absolute_difference_as_percent_of_the_mean_size": 1.6, "mean_absolute_difference_in_changes_between_members_as_percent_of_their_mean_size": null}}}, {"quantity": "the largest rise on the whole way from the reactants to the products, any desorption included, in eV", "methods_and_checks": ["Plane-wave PAW DFT on slabs in the DFT code, with no zero-point terms. A learned potential proposed the structures, r²SCAN+rVV10 converged them, and any other method is a single point on those. Where 17 saddles from the same search were set against experiments, mostly for small molecules on silicon and metals, r²SCAN+rVV10's energy from the gas was off by 0.38 eV on average (70% of their mean size), and too low in 16. Against seven measured activation energies of eliminations from silanes, halodisilanes and germanes in the gas, r²SCAN+rVV10 with zero-point terms was off by 0.18 eV on average (8%), and missed our mark on the changes between like reactions (0.28 eV off, or about 100% of their mean size). On those molecules ωB97M-V (7%) and CCSD(T) (5%) met our marks. The highest step of one atom's removal didn't predict the measured activation energies of eight whole etches of Si and SiO₂, and missed our mark. Three of those, all by halogens or their atoms, had a stage for which no path to a stable product was found, and the other five were off by 0.8 eV on average (about 80%). RPBE has no dispersion term, so can put a state that dispersion binds, as it does a large adsorbed molecule, far too high. The methods' agreement is therefore also counted without it. A value “on a cluster” is a hybrid's on the slab, corrected to the named method on a cluster that is cut from it, and so isn't independent of that hybrid's."], "members": [{"member": "to *Si (a back bond)", "r²SCAN+rVV10": 1.54, "CCSD(T) on a cluster": 1.85, "HSE06-D3(BJ)": 1.66, "rev-vdW-DF2": 1.48, "RPBE": 1.54, "ωB97M-V": 1.73}, {"member": "to *SiF (a dimer bond)", "r²SCAN+rVV10": 1.55, "CCSD(T) on a cluster": 1.82, "HSE06-D3(BJ)": 1.59, "rev-vdW-DF2": 1.45, "RPBE": 1.5, "ωB97M-V": 1.67}], "agreement": {"margin": 0.03, "all methods but CCSD(T) on a cluster and RPBE": {"on_each_member's_sign": {"agree": 2, "disagree": 0}, "on_each_pair's_order": {"agree": 0, "disagree": 0, "too_close_to_tell": 1}}, "all methods": {"on_each_member's_sign": {"agree": 2, "disagree": 0}, "on_each_pair's_order": {"agree": 0, "disagree": 0, "too_close_to_tell": 1}}, "HSE06-D3(BJ) against r²SCAN+rVV10": {"on_each_member's_sign": {"agree": 2, "disagree": 0}, "on_each_pair's_order": {"agree": 0, "disagree": 0, "too_close_to_tell": 1}, "mean_difference": 0.08, "mean_absolute_difference_as_percent_of_the_mean_size": 5.2, "mean_absolute_difference_in_changes_between_members_as_percent_of_their_mean_size": null}, "rev-vdW-DF2 against r²SCAN+rVV10": {"on_each_member's_sign": {"agree": 2, "disagree": 0}, "on_each_pair's_order": {"agree": 0, "disagree": 0, "too_close_to_tell": 1}, "mean_difference": -0.08, "mean_absolute_difference_as_percent_of_the_mean_size": 5.2, "mean_absolute_difference_in_changes_between_members_as_percent_of_their_mean_size": null}, "ωB97M-V against r²SCAN+rVV10": {"on_each_member's_sign": {"agree": 2, "disagree": 0}, "on_each_pair's_order": {"agree": 0, "disagree": 0, "too_close_to_tell": 1}, "mean_difference": 0.155, "mean_absolute_difference_as_percent_of_the_mean_size": 10.0, "mean_absolute_difference_in_changes_between_members_as_percent_of_their_mean_size": null}, "CCSD(T) on a cluster against r²SCAN+rVV10": {"on_each_member's_sign": {"agree": 2, "disagree": 0}, "on_each_pair's_order": {"agree": 0, "disagree": 0, "too_close_to_tell": 1}, "mean_difference": 0.29, "mean_absolute_difference_as_percent_of_the_mean_size": 18.8, "mean_absolute_difference_in_changes_between_members_as_percent_of_their_mean_size": null}, "RPBE against r²SCAN+rVV10": {"on_each_member's_sign": {"agree": 2, "disagree": 0}, "on_each_pair's_order": {"agree": 0, "disagree": 0, "too_close_to_tell": 1}, "mean_difference": -0.025, "mean_absolute_difference_as_percent_of_the_mean_size": 1.6, "mean_absolute_difference_in_changes_between_members_as_percent_of_their_mean_size": null}}}, {"quantity": "the saddle's energy from the gas, in eV", "methods_and_checks": ["Plane-wave PAW DFT on slabs in the DFT code, with no zero-point terms. A learned potential proposed the structures, r²SCAN+rVV10 converged them, and any other method is a single point on those. Where 17 saddles from the same search were set against experiments, mostly for small molecules on silicon and metals, r²SCAN+rVV10's energy from the gas was off by 0.38 eV on average (70% of their mean size), and too low in 16. Against seven measured activation energies of eliminations from silanes, halodisilanes and germanes in the gas, r²SCAN+rVV10 with zero-point terms was off by 0.18 eV on average (8%), and missed our mark on the changes between like reactions (0.28 eV off, or about 100% of their mean size). On those molecules ωB97M-V (7%) and CCSD(T) (5%) met our marks. The highest step of one atom's removal didn't predict the measured activation energies of eight whole etches of Si and SiO₂, and missed our mark. Three of those, all by halogens or their atoms, had a stage for which no path to a stable product was found, and the other five were off by 0.8 eV on average (about 80%). RPBE has no dispersion term, so can put a state that dispersion binds, as it does a large adsorbed molecule, far too high. The methods' agreement is therefore also counted without it. A value “on a cluster” is a hybrid's on the slab, corrected to the named method on a cluster that is cut from it, and so isn't independent of that hybrid's."], "members": [{"member": "to *Si (a back bond)", "r²SCAN+rVV10": 1.12, "CCSD(T) on a cluster": 1.48, "HSE06-D3(BJ)": 1.34, "rev-vdW-DF2": 1.15, "RPBE": 1.53, "ωB97M-V": 1.32}, {"member": "to *SiF (a dimer bond)", "r²SCAN+rVV10": 1.13, "CCSD(T) on a cluster": 1.43, "HSE06-D3(BJ)": 1.27, "rev-vdW-DF2": 1.11, "RPBE": 1.5, "ωB97M-V": 1.26}], "agreement": {"margin": 0.03, "all methods but CCSD(T) on a cluster and RPBE": {"on_each_member's_sign": {"agree": 2, "disagree": 0}, "on_each_pair's_order": {"agree": 0, "disagree": 0, "too_close_to_tell": 1}}, "all methods": {"on_each_member's_sign": {"agree": 2, "disagree": 0}, "on_each_pair's_order": {"agree": 0, "disagree": 0, "too_close_to_tell": 1}}, "HSE06-D3(BJ) against r²SCAN+rVV10": {"on_each_member's_sign": {"agree": 2, "disagree": 0}, "on_each_pair's_order": {"agree": 0, "disagree": 0, "too_close_to_tell": 1}, "mean_difference": 0.18, "mean_absolute_difference_as_percent_of_the_mean_size": 16.0, "mean_absolute_difference_in_changes_between_members_as_percent_of_their_mean_size": null}, "rev-vdW-DF2 against r²SCAN+rVV10": {"on_each_member's_sign": {"agree": 2, "disagree": 0}, "on_each_pair's_order": {"agree": 0, "disagree": 0, "too_close_to_tell": 1}, "mean_difference": 0.005, "mean_absolute_difference_as_percent_of_the_mean_size": 2.2, "mean_absolute_difference_in_changes_between_members_as_percent_of_their_mean_size": null}, "ωB97M-V against r²SCAN+rVV10": {"on_each_member's_sign": {"agree": 2, "disagree": 0}, "on_each_pair's_order": {"agree": 0, "disagree": 0, "too_close_to_tell": 1}, "mean_difference": 0.165, "mean_absolute_difference_as_percent_of_the_mean_size": 14.7, "mean_absolute_difference_in_changes_between_members_as_percent_of_their_mean_size": null}, "CCSD(T) on a cluster against r²SCAN+rVV10": {"on_each_member's_sign": {"agree": 2, "disagree": 0}, "on_each_pair's_order": {"agree": 0, "disagree": 0, "too_close_to_tell": 1}, "mean_difference": 0.33, "mean_absolute_difference_as_percent_of_the_mean_size": 29.3, "mean_absolute_difference_in_changes_between_members_as_percent_of_their_mean_size": null}, "RPBE against r²SCAN+rVV10": {"on_each_member's_sign": {"agree": 2, "disagree": 0}, "on_each_pair's_order": {"agree": 0, "disagree": 0, "too_close_to_tell": 1}, "mean_difference": 0.39, "mean_absolute_difference_as_percent_of_the_mean_size": 34.7, "mean_absolute_difference_in_changes_between_members_as_percent_of_their_mean_size": null}}}, {"quantity": "the adsorption energy, in eV", "methods_and_checks": ["Plane-wave PAW DFT on slabs in the DFT code, with no zero-point terms. A learned potential proposed the structures, r²SCAN+rVV10 converged them, and any other method is a single point on those. Where 17 saddles from the same search were set against experiments, mostly for small molecules on silicon and metals, r²SCAN+rVV10's energy from the gas was off by 0.38 eV on average (70% of their mean size), and too low in 16. Against seven measured activation energies of eliminations from silanes, halodisilanes and germanes in the gas, r²SCAN+rVV10 with zero-point terms was off by 0.18 eV on average (8%), and missed our mark on the changes between like reactions (0.28 eV off, or about 100% of their mean size). On those molecules ωB97M-V (7%) and CCSD(T) (5%) met our marks. The highest step of one atom's removal didn't predict the measured activation energies of eight whole etches of Si and SiO₂, and missed our mark. Three of those, all by halogens or their atoms, had a stage for which no path to a stable product was found, and the other five were off by 0.8 eV on average (about 80%). RPBE has no dispersion term, so can put a state that dispersion binds, as it does a large adsorbed molecule, far too high. The methods' agreement is therefore also counted without it. A value “on a cluster” is a hybrid's on the slab, corrected to the named method on a cluster that is cut from it, and so isn't independent of that hybrid's."], "members": [{"member": "to *Si (a back bond)", "r²SCAN+rVV10": -0.42, "CCSD(T) on a cluster": -0.37, "HSE06-D3(BJ)": -0.32, "rev-vdW-DF2": -0.34, "RPBE": -0.01, "ωB97M-V": -0.41}, {"member": "to *SiF (a dimer bond)", "r²SCAN+rVV10": -0.42, "CCSD(T) on a cluster": -0.38, "HSE06-D3(BJ)": -0.32, "rev-vdW-DF2": -0.34, "RPBE": 0.0, "ωB97M-V": -0.41}], "agreement": {"margin": 0.03, "all methods but CCSD(T) on a cluster and RPBE": {"on_each_member's_sign": {"agree": 2, "disagree": 0}, "on_each_pair's_order": {"agree": 0, "disagree": 0, "too_close_to_tell": 1}}, "all methods": {"on_each_member's_sign": {"agree": 0, "disagree": 0, "too_close_to_tell": 2}, "on_each_pair's_order": {"agree": 0, "disagree": 0, "too_close_to_tell": 1}}, "HSE06-D3(BJ) against r²SCAN+rVV10": {"on_each_member's_sign": {"agree": 2, "disagree": 0}, "on_each_pair's_order": {"agree": 0, "disagree": 0, "too_close_to_tell": 1}, "mean_difference": 0.1, "mean_absolute_difference_as_percent_of_the_mean_size": 23.8, "mean_absolute_difference_in_changes_between_members_as_percent_of_their_mean_size": null}, "rev-vdW-DF2 against r²SCAN+rVV10": {"on_each_member's_sign": {"agree": 2, "disagree": 0}, "on_each_pair's_order": {"agree": 0, "disagree": 0, "too_close_to_tell": 1}, "mean_difference": 0.08, "mean_absolute_difference_as_percent_of_the_mean_size": 19.0, "mean_absolute_difference_in_changes_between_members_as_percent_of_their_mean_size": null}, "ωB97M-V against r²SCAN+rVV10": {"on_each_member's_sign": {"agree": 2, "disagree": 0}, "on_each_pair's_order": {"agree": 0, "disagree": 0, "too_close_to_tell": 1}, "mean_difference": 0.01, "mean_absolute_difference_as_percent_of_the_mean_size": 2.4, "mean_absolute_difference_in_changes_between_members_as_percent_of_their_mean_size": null}, "CCSD(T) on a cluster against r²SCAN+rVV10": {"on_each_member's_sign": {"agree": 2, "disagree": 0}, "on_each_pair's_order": {"agree": 0, "disagree": 0, "too_close_to_tell": 1}, "mean_difference": 0.045, "mean_absolute_difference_as_percent_of_the_mean_size": 10.7, "mean_absolute_difference_in_changes_between_members_as_percent_of_their_mean_size": null}, "RPBE against r²SCAN+rVV10": {"on_each_member's_sign": {"agree": 0, "disagree": 0, "too_close_to_tell": 2}, "on_each_pair's_order": {"agree": 0, "disagree": 0, "too_close_to_tell": 1}, "mean_difference": 0.415, "mean_absolute_difference_as_percent_of_the_mean_size": 98.8, "mean_absolute_difference_in_changes_between_members_as_percent_of_their_mean_size": null}}}, {"quantity": "the reaction energy, in eV", "methods_and_checks": ["Plane-wave PAW DFT on slabs in the DFT code, with no zero-point terms. A learned potential proposed the structures, r²SCAN+rVV10 converged them, and any other method is a single point on those. Where 17 saddles from the same search were set against experiments, mostly for small molecules on silicon and metals, r²SCAN+rVV10's energy from the gas was off by 0.38 eV on average (70% of their mean size), and too low in 16. Against seven measured activation energies of eliminations from silanes, halodisilanes and germanes in the gas, r²SCAN+rVV10 with zero-point terms was off by 0.18 eV on average (8%), and missed our mark on the changes between like reactions (0.28 eV off, or about 100% of their mean size). On those molecules ωB97M-V (7%) and CCSD(T) (5%) met our marks. The highest step of one atom's removal didn't predict the measured activation energies of eight whole etches of Si and SiO₂, and missed our mark. Three of those, all by halogens or their atoms, had a stage for which no path to a stable product was found, and the other five were off by 0.8 eV on average (about 80%). RPBE has no dispersion term, so can put a state that dispersion binds, as it does a large adsorbed molecule, far too high. The methods' agreement is therefore also counted without it. A value “on a cluster” is a hybrid's on the slab, corrected to the named method on a cluster that is cut from it, and so isn't independent of that hybrid's."], "members": [{"member": "to *Si (a back bond)", "r²SCAN+rVV10": -0.83, "CCSD(T) on a cluster": -0.73, "HSE06-D3(BJ)": -0.56, "rev-vdW-DF2": -0.67, "RPBE": -0.23, "ωB97M-V": -0.83}, {"member": "to *SiF (a dimer bond)", "r²SCAN+rVV10": -1.69, "CCSD(T) on a cluster": -1.66, "HSE06-D3(BJ)": -1.41, "rev-vdW-DF2": -1.47, "RPBE": -0.91, "ωB97M-V": -1.73}], "agreement": {"margin": 0.03, "all methods but CCSD(T) on a cluster and RPBE": {"on_each_member's_sign": {"agree": 2, "disagree": 0}, "on_each_pair's_order": {"agree": 1, "disagree": 0}}, "all methods": {"on_each_member's_sign": {"agree": 2, "disagree": 0}, "on_each_pair's_order": {"agree": 1, "disagree": 0}}, "HSE06-D3(BJ) against r²SCAN+rVV10": {"on_each_member's_sign": {"agree": 2, "disagree": 0}, "on_each_pair's_order": {"agree": 1, "disagree": 0}, "mean_difference": 0.275, "mean_absolute_difference_as_percent_of_the_mean_size": 21.8, "mean_absolute_difference_in_changes_between_members_as_percent_of_their_mean_size": 1.2}, "rev-vdW-DF2 against r²SCAN+rVV10": {"on_each_member's_sign": {"agree": 2, "disagree": 0}, "on_each_pair's_order": {"agree": 1, "disagree": 0}, "mean_difference": 0.19, "mean_absolute_difference_as_percent_of_the_mean_size": 15.1, "mean_absolute_difference_in_changes_between_members_as_percent_of_their_mean_size": 7.0}, "ωB97M-V against r²SCAN+rVV10": {"on_each_member's_sign": {"agree": 2, "disagree": 0}, "on_each_pair's_order": {"agree": 1, "disagree": 0}, "mean_difference": -0.02, "mean_absolute_difference_as_percent_of_the_mean_size": 1.6, "mean_absolute_difference_in_changes_between_members_as_percent_of_their_mean_size": 4.7}, "CCSD(T) on a cluster against r²SCAN+rVV10": {"on_each_member's_sign": {"agree": 2, "disagree": 0}, "on_each_pair's_order": {"agree": 1, "disagree": 0}, "mean_difference": 0.065, "mean_absolute_difference_as_percent_of_the_mean_size": 5.2, "mean_absolute_difference_in_changes_between_members_as_percent_of_their_mean_size": 8.1}, "RPBE against r²SCAN+rVV10": {"on_each_member's_sign": {"agree": 2, "disagree": 0}, "on_each_pair's_order": {"agree": 1, "disagree": 0}, "mean_difference": 0.69, "mean_absolute_difference_as_percent_of_the_mean_size": 54.8, "mean_absolute_difference_in_changes_between_members_as_percent_of_their_mean_size": 20.9}}}]}